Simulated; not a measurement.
{"title": "A matched pair for the selective deposition of Ru: Ru(EtCp)₂, with PhCOOH as the inhibitor, on TiN(100) and on Si₃N₄", "precursor": "Ru(EtCp)₂ [bis(ethylcyclopentadienyl)ruthenium]", "inhibitor": "PhCOOH [benzoic acid]", "series": ["Selective deposition: Ru(EtCp)₂ [bis(ethylcyclopentadienyl)ruthenium], after each inhibitor, on two surfaces. The first is bare TiN(100), and the second is amorphous Si₃N₄ with 4.3 NH₂ and 4.3 NH per nm²"], "method": "Plane-wave PAW DFT, on periodic slabs. Learned potentials quenched any glass and proposed the poses and paths, and r²SCAN+rVV10 refined the lowest, so it gives the structures, bond lengths and charges. The other functionals' energies are single points on those structures, with hybrids only where the slab has a gap. A lower pose or path may exist, and only a few sorts of first reaction were searched. On a layer those were up to three sorts at what is left of the surface, and one attack on the inhibitor.", "known_errors": "Such calculations failed our test of whether they predict a measured selectivity. A kinetic rule, which we fixed beforehand, turned their energies into a call of growth on one surface, on the other, or with no selectivity. It was right for 22 of 50 published cases (44%), where always saying “no selectivity” is right for 25. Of the 25 selective cases it got 6 and had 3 backwards, and it called 9 of the other 25 selective. Where all the functionals agreed it was right for 19 of 38. On 24 further cases it got 11, as does that same guess. This tests the slabs, the energies and that rule together, and says nothing of any one energy's accuracy. The simpler comparisons of rates that are given here weren't tested themselves, and neither they nor the methods' agreement should be read as a forecast of whether or where a film grows. Each surface is one small, ideal patch, which is taken to stay as it is. A rate is that of the most reactive site that was found, however scarce, so a face with few such sites can seem as reactive as one with many. Steps, grain boundaries, dirt, later reactions, the precursor's decomposition in the gas and the growth of nuclei are left out, so a ratio of first steps' rates isn't a film's selectivity. This method's transition states missed our check against measurements: r²SCAN+rVV10 put 18 of 19, mostly of small molecules on silicon and metals, lower against the gas than experiments do, and was off by 0.38 eV on average (76% of their mean size, or 3.7 decades in a rate at 250 °C), and rev-vdW-DF2 by 0.30 eV (59%). A second check judged r²SCAN+rVV10's mean errors by pass marks that we fixed beforehand. Its measurements are mostly of small molecules, and its desorptions mostly of weakly bound ones, near 200 K. The 55 free-energy barriers to desorption from metals were 22% off, mostly too high, which passes, but is no better than guessing one value for all (rev-vdW-DF2 was 30% off, mostly too low, and misses). Without Au and Ag r²SCAN+rVV10's error is 32%, which would miss. The 31 on bare oxides and graphite were 18% off, which passes (rev-vdW-DF2 was 29% off, and misses). The 20 prefactors of desorption were 1.5 decades off, mostly too high, which only just passes, but is no better than guessing one value for all. The 16 free-energy barriers to a first reaction on metals were 26% off, mostly too low, which misses (rev-vdW-DF2 was 26% off, mostly too low, and misses). The 14 free-energy barriers to a layer's decomposition on metals were 51% off, mostly too high, which misses, and is no better than guessing one value for all (rev-vdW-DF2 was 50% off, and misses). The worst was four times too high, in a perfect layer that left its fragments no free site, and 3 more layers gave no value. The 10 chances that a precursor reacts at a collision were 4.2 decades off, too high in 8, which misses, and is no better than guessing one value for all (rev-vdW-DF2 was 4.0 decades off, too high in 8, and misses). About half of those references are our estimates from the dose that saturates a face, whereas the calculation is for its best site. The 12 chances that H₂ or CH₄ reacts at a collision with a metal were 1.6 decades off, too high in 12, which passes (rev-vdW-DF2 was 1.0 decades off, too high in 10, and passes). The 43 full layers' densities were 27% off, which misses. On metals the outcome was right for 42 of 43 molecules that react on heating, and 18 of 27 that leave whole, which misses. Another 5 of its slowest cases hadn't ended. No rate was checked for a precursor of Mo, Ru or Hf, on a native oxide, or for any precursor on a layer. The Si₃N₄ slab isn't in its lowest form. The values here count from the slab as it was prepared, unless they say otherwise.", "definitions": "Energies are electronic ones, in eV, with no zero-point term. A binding energy, a top and a reaction energy count from the surface and the molecule apart, and are negative where they lie lower. A reaction's top is its highest saddle, or what stands in for one, and its products may lie higher still. Its barrier is that top above the whole molecule's bound state, as it's given. No barrier was searched between that state and the gas or a path's start, so the desorption barrier is taken as the binding's size. A reaction's values are those of the site where its path was followed, and its product may lie lower at another. A table of the fastest reaction's rates takes each method's own fastest at each temperature. But on a layer each reaction's way in from the gas was followed too, and gives the top where it's the harder step. A layer's loss counts from the intact layer, with any co-reactant apart. It's that of one of the better-held molecules, so a weaker one may go sooner, and the last ones later. A method that has no value for it is given r²SCAN+rVV10's in the fates. Those and the uptakes are a freshly dosed layer's, before any co-reactant. A star marks what is bound to the surface, and ·H a molecule or ligand that has taken up a hydrogen.", "rates": {"about": "Rates are by transition-state theory, from each named method's energies on r²SCAN+rVV10's structures, with a value for each temperature. The spread is the range of the methods' logarithms. rev-vdW-DF2 and optB88-vdW are close kin, so their agreement shows little. Gases are ideal, with their translation, rigid rotation, symmetry number and spin. Calculated vibrations are r²SCAN+rVV10's harmonic ones, of the whole molecule and of the surface's light atoms that it engages. A small imaginary one counts as real, and any under 50 cm⁻¹ is raised to that. Estimated vibrations come from a rule of ours, which turns a gas's rigid motions into soft vibrations and is fitted to calculated ones, so their prefactors are only typical ones. On 919 calculated states, most of them outside that fit, it misses the free energy's thermal part by 12% on average (about 13-fold in a rate at 280 °C), and by far more with bulky ligands, so it's shifted to match a like calculated state where there is one. For a bulky precursor that is bonded or reacting on an insulator's layer, that shift instead comes from fits of ours to how tightly its structure is held, made on about 4,000 calculated states. With each face left out in turn, they miss those states' thermal part by 5% on average (about threefold in a rate at 250 °C). They're less sure in the most crowded states, and at a top that is no saddle. On a conductor's layer the same fits are used, and are less sure, since they were made on insulators. They're corrected there by half of their mean miss on the clean face, for that precursor or else for others. Every site is taken to cover 0.2 nm², to match the calculated one, to ignore its neighbours and to trap each molecule that strikes it while it's empty. Desorption follows from that by detailed balance. “At once” marks a constant over kT/h, about 10¹³ s⁻¹, where this theory fails and no spread is given. A reaction's rate is how fast an unreacted site is converted for good, if that were its only reaction. A product can fall back until its by-product leaves, or until a further step uses it up, which is assumed to take a second. Only the time that a site spends unreacted is counted, so a rate can exceed that step's. A reaction with no barrier, whose product lies below the bound molecule, is taken straight from the gas, with no wait as that molecule, so its rate is an upper limit. A layer's group that leaves as a molecule counts as lost only once it's in the gas. An H atom that splits off an arriving molecule on a metal is assumed not to return. The rate includes the wait for a molecule, so it can't exceed the collisions, and methods that all reach that limit may still differ on the barrier. Tunnelling, other conformers and a weakly bound molecule's free gliding are left out, so the spread isn't the whole error. These are single steps on an ideal face, and not rates of growth.", "celsius": [150, 250, 350], "pressures_Pa": {"precursor": 10, "inhibitor": 100}}, "surfaces": {"TiN(100)": {"is": "bare TiN(100)", "work_function_eV": {"r²SCAN+rVV10": 2.79}}, "Si₃N₄": {"is": "amorphous Si₃N₄ with 4.3 NH₂ and 4.3 NH per nm²", "note": "This is one patch of 1.2 nm² of one glass, whose sites differ from each other and from other patches'. Its top has tetrahedra that share an edge, which may be unusually reactive.", "slab's_band_edges_from_the_vacuum_eV": {"r²SCAN+rVV10": {"highest_filled": -4.53, "lowest_empty": -0.76}, "HSE06-D3(BJ)": {"highest_filled": -5.15, "lowest_empty": -0.75}}}}, "precursor_on_the_clean_surfaces": {"TiN(100)": {"cell": "1.16 nm², 104 atoms before the gas, 3×3 k-points and 510 eV", "doubts": ["Some of these results are doubtful; see the notes after them."], "whole_molecule": {"held_by": "no bond or hydrogen bond, going by distances", "shortest_distances_Å": {"its C to the face's Ti": 2.78}, "bader_charge_of_the_bound_molecule_e": -0.08, "binding_energy_eV": {"r²SCAN+rVV10": -1.09, "rev-vdW-DF2": -0.86, "optB88-vdW": -1.1, "spread": "0.24 eV (22%)"}, "vibrations": "calculated", "desorption": {"log10_prefactor_per_second_at_250_C": 17.9, "log10_rate_constant_per_second": {"r²SCAN+rVV10": [5.9, 8.2, 9.8], "rev-vdW-DF2": [8.6, 10.4, 11.6], "optB88-vdW": [5.8, 8.2, 9.7], "spread": [2.8, 2.2, 1.9]}}}, "fastest_reaction_by_r²SCAN+rVV10_at_250_C": {"equation": "Ru(EtCp)₂ → C₁₄H₁₇Ru* + H*, by C–H scission, on the face's metal atoms", "doubts": ["Some of these results are doubtful; see the notes after them."], "sort": "scission of one of its C–H bonds on the face's metal atoms", "lengths_at_its_top_Å": {"C–H, parting": 2.07}, "bader_charge_of_the_gas's_atoms_at_its_end_e": -1.14, "reaction_energy_eV": {"r²SCAN+rVV10": -0.68, "rev-vdW-DF2": -0.2, "optB88-vdW": -0.58, "spread": "0.48 eV (71%)"}, "vibrations": "calculated", "log10_prefactor_per_second_at_250_C": 13.2, "notes_on_the_results": {"doubts": ["By r²SCAN+rVV10 at 250 °C its H could return within a second, so its rate holds only if that H is carried off.", "On its path the molecule comes near its periodic image, so the values include that contact.", "Its reaction energy is that of a lower form of the product, to which no way was calculated."]}}, "other_reactions": [{"equation": "Ru(EtCp)₂ → C₁₄H₁₇Ru* + H*, by C–H scission, with the H going to the face's N", "doubts": ["Some of these results are doubtful; see the notes after them."], "r²SCAN+rVV10": {"reaction_energy_eV": -0.38}, "notes_on_the_results": {"doubts": ["At 250 °C its product mostly falls back.", "On its path the molecule comes near its periodic image, so the values include that contact."]}}, {"equation": "Ru(EtCp)₂ → Ru(EtCp)* + EtCp*", "r²SCAN+rVV10": {"reaction_energy_eV": -1.98}}], "notes_on_the_results": {"doubts": ["The program warned of the electronic state or energy of the bound molecule (density in vacuum)."]}}, "Si₃N₄": {"cell": "1.16 nm², 105 atoms before the gas, 1×1 k-points and 510 eV", "doubts": ["Some of these results are doubtful; see the notes after them."], "whole_molecule": {"held_by": "no bond or hydrogen bond, going by distances", "shortest_distances_Å": {"its H to the face's Si": 2.65}, "bader_charge_of_the_bound_molecule_e": -0.01, "binding_energy_eV": {"r²SCAN+rVV10": -0.91, "rev-vdW-DF2": -0.8, "optB88-vdW": -1.08, "HSE06-D3(BJ)": -1.05, "ωB97M-V": -1.04, "spread": "0.28 eV (31%)"}, "vibrations": "calculated", "desorption": {"log10_prefactor_per_second_at_250_C": 17.6, "log10_rate_constant_per_second": {"r²SCAN+rVV10": [8.0, 9.8, 11.0], "rev-vdW-DF2": [9.3, 10.9, 12.0], "optB88-vdW": [6.0, 8.2, 9.7], "HSE06-D3(BJ)": [6.3, 8.5, 9.9], "ωB97M-V": [6.5, 8.6, 10.0], "spread": [3.3, 2.7, 2.3]}}}, "fastest_reaction_by_r²SCAN+rVV10_at_250_C": {"equation": "N–H* + Ru(EtCp)₂ → N–Ru(EtCp)* + EtCpH", "doubts": ["Some of these results are doubtful; see the notes after them."], "sort": "exchange of its EtCp with the face's N–H", "lengths_at_its_top_Å": {"N–H, parting": 1.43, "H–C, forming": 1.29, "Ru–N, forming": 2.11}, "reaction_energy_with_the_by_product_in_the_gas_eV": {"r²SCAN+rVV10": 1.74, "rev-vdW-DF2": 1.67, "optB88-vdW": 1.47, "HSE06-D3(BJ)": 1.69, "ωB97M-V": 1.82, "spread": "0.35 eV (20%)"}, "desorption_barrier_of_the_by_product_eV": {"r²SCAN+rVV10": 0.66, "rev-vdW-DF2": 0.56, "optB88-vdW": 0.74, "HSE06-D3(BJ)": 0.54, "ωB97M-V": 0.48, "spread": "0.26 eV (39%)"}, "vibrations": "calculated", "log10_prefactor_per_second_at_250_C": 12.3, "notes_on_the_results": {"doubts": ["A stretch of its way has no located saddle, and a higher one may lie there.", "A path with a saddle 0.18 eV lower was passed over, for its poorer product or its other stages."]}}, "notes_on_the_results": {"doubts": ["The bound molecule comes within 2.7 Å of its periodic image, so its energy includes that contact."]}}}, "inhibitor_on_the_clean_surfaces": {"TiN(100)": {"cell": "1.16 nm², 104 atoms before the gas, 3×3 k-points and 540 eV", "whole_molecule": {"held_by": "2 bonds between its O and the face's Ti", "shortest_distances_Å": {"its O to the face's Ti": 2.11}, "its_most_stretched_bond": "O–C, by 5%", "bader_charge_of_the_bound_molecule_e": -0.74, "binding_energy_eV": {"r²SCAN+rVV10": -1.88, "rev-vdW-DF2": -1.44, "optB88-vdW": -1.65, "spread": "0.44 eV (23%)"}, "vibrations": "calculated", "desorption": {"log10_prefactor_per_second_at_250_C": 18.6, "log10_rate_constant_per_second": {"r²SCAN+rVV10": [-3.4, 0.8, 3.7], "rev-vdW-DF2": [1.9, 5.1, 7.3], "optB88-vdW": [-0.6, 3.1, 5.5], "spread": [5.3, 4.3, 3.6]}}}, "fastest_reaction_by_r²SCAN+rVV10_at_250_C": {"equation": "PhCOOH → C₇H₅O₂* + H*, by O–H scission, with the H going to the face's N", "doubts": ["Some of these results are doubtful; see the notes after them."], "sort": "scission of its O–H bond at the face's N", "lengths_at_its_top_Å": {"O–H, parting": 1.17, "H–N, forming": 1.39}, "bader_charge_of_the_gas's_atoms_at_its_end_e": -0.5, "vibrations": "calculated", "log10_prefactor_per_second_at_250_C": 12.9, "notes_on_the_results": {"doubts": ["By r²SCAN+rVV10 at 250 °C its H could return within a second, so its rate holds only if that H is carried off."]}}}, "Si₃N₄": {"cell": "1.16 nm², 105 atoms before the gas, 1×1 k-points and 540 eV", "whole_molecule": {"held_by": "1 hydrogen bond between its H and the face's N and 2 hydrogen bonds between its O and the face's H", "shortest_distances_Å": {"its H to the face's N": 1.52, "its O to the face's H": 1.91}, "its_most_stretched_bond": "O–H, by 11%", "bader_charge_of_the_bound_molecule_e": -0.1, "binding_energy_eV": {"r²SCAN+rVV10": -1.18, "rev-vdW-DF2": -1.09, "optB88-vdW": -1.27, "HSE06-D3(BJ)": -1.24, "ωB97M-V": -1.13, "spread": "0.18 eV (15%)"}, "vibrations": "calculated", "desorption": {"log10_prefactor_per_second_at_250_C": 18.3, "log10_rate_constant_per_second": {"r²SCAN+rVV10": [4.8, 7.4, 9.1], "rev-vdW-DF2": [5.8, 8.2, 9.8], "optB88-vdW": [3.7, 6.5, 8.4], "HSE06-D3(BJ)": [4.1, 6.8, 8.7], "ωB97M-V": [5.3, 7.8, 9.5], "spread": [2.1, 1.7, 1.4]}}}, "fastest_reaction_by_r²SCAN+rVV10_at_250_C": {"equation": "NH₂* + PhCOOH → C₇H₅O₂* + NH₃", "sort": "condensation of its O–H with the face's N–H group", "lengths_at_its_top_Å": {"O–H, parting": 2.55, "H–N, forming": 1.01, "Si–O, forming": 1.71}, "desorption_barrier_of_the_by_product_eV": {"r²SCAN+rVV10": 0.59, "rev-vdW-DF2": 0.54, "optB88-vdW": 0.57, "HSE06-D3(BJ)": 0.58, "ωB97M-V": 0.54, "spread": "0.05 eV (8%)"}, "vibrations": "calculated", "log10_prefactor_per_second_at_250_C": 12.8}, "other_reactions": [{"equation": "PhCOOH → C₇H₅O₂* + H*", "notes_on_the_results": {"doubts": ["No barrier was found.", "At 250 °C its product mostly falls back."]}}, {"equation": "PhCOOH → C₇H₅O₂* + H*, by O–H scission, opening one of the face's Si–N bonds", "doubts": ["Some of these results are doubtful; see the notes after them."], "notes_on_the_results": {"doubts": ["At 250 °C its product mostly falls back.", "One of its bonds parts where no saddle was located, so its saddle is that of another stage."]}}]}}, "inhibitor_layers": {"TiN(100)": {"form": "a layer of C₇H₅O₂ from PhCOOH, held by O–Ti bonds (PhCOOH → C₇H₅O₂* + ½ H₂)", "doubts": ["Some of these results are doubtful; see the notes after them."], "molecules_in_the_cell": 10, "molecules_per_nm2": 5.6, "height_Å": 7.9, "bonds_to_the_face": {"O–Ti": {"for_each_molecule": 2.0, "mean_Å": 2.05}}, "share_of_the_face_hidden_from_above": 0.98, "widest_opening_from_above_Å": 0.6, "widest_opening_with_one_missing_Å": 0.8, "energy_of_adding_the_first_eV": {"r²SCAN+rVV10": -2.67, "rev-vdW-DF2": -2.25, "optB88-vdW": -2.5, "spread": "0.42 eV (16%)"}, "loss_by_heat": {"equation": "C₇H₅O₂* → C₇H₅O* + O*", "doubts": ["An acid's layer on a metal may also decompose by C–H scission, which wasn't searched, and so may go far sooner than this.", "Some of these results are doubtful; see the notes after them."], "reaction_energy_eV": {"r²SCAN+rVV10": 2.36, "rev-vdW-DF2": 2.45, "optB88-vdW": 2.3, "spread": "0.15 eV (6%)"}, "vibrations": "calculated and estimated", "log10_rate_of_crossing_its_top_per_molecule_per_second": {"r²SCAN+rVV10": [-18.7, -12.6, -8.4], "rev-vdW-DF2": [-19.1, -13.0, -8.8], "optB88-vdW": [-17.8, -11.9, -7.9], "spread": [1.3, 1.1, 0.9]}, "notes_on_the_results": {"doubts": ["By r²SCAN+rVV10 at 250 °C its product mostly falls back, so its rate of crossing is an upper limit on its decomposing by this path.", "In C₇H₅O₂* → C₇H₅O* + O* nothing was followed to the gas. Its products lie where the path ended, which may be far above their lowest places. So the molecule may decompose nearly as fast as it crosses that top."]}}, "notes_on_the_results": {"doubts": ["The program warned of the cell with 2 molecules (density in vacuum).", "The program warned of the cell with 3 molecules (density in vacuum).", "The program warned of the cell with 4 molecules (density in vacuum).", "The program warned of the cell with 6 molecules (density in vacuum).", "The program warned of the cell with 7 molecules (density in vacuum).", "The program warned of the cell with 8 molecules (density in vacuum).", "The program warned of the cell with 9 molecules (density in vacuum).", "The program warned of the cell with 10 molecules (density in vacuum).", "The program warned of the cell with 11 molecules (density in vacuum).", "The program warned of the layer with a hole (density in vacuum)."]}}, "Si₃N₄": {"form": "a layer of C₇H₅O₂ from PhCOOH, held by O–Si bonds, in place of some of the face's NH₂ (PhCOOH + NH₂* → C₇H₅O₂* + NH₃)", "molecules_in_the_cell": 5, "molecules_per_nm2": 4.3, "height_Å": 5.5, "bonds_to_the_face": {"O–Si": {"for_each_molecule": 1.0, "mean_Å": 1.67}}, "hydrogen_bonds": {"the face's N–H to its O": {"for_each_molecule": 0.4, "mean_Å": 2.0}}, "share_of_the_face_hidden_from_above": 0.97, "widest_opening_from_above_Å": 0.7, "widest_opening_with_one_missing_Å": 2.5, "face's_protons_left_in_the_cell": {"N–H": 5}, "energy_of_adding_the_first_eV": {"r²SCAN+rVV10": -0.93, "rev-vdW-DF2": -0.85, "optB88-vdW": -1.02, "HSE06-D3(BJ)": -0.96, "ωB97M-V": -1.01, "spread": "0.17 eV (18%)"}, "loss_by_heat": {"equation": "C₇H₅O₂* + H* → PhCOOH", "doubts": ["Some of these results are doubtful; see the notes after them."], "note": "In r²SCAN+rVV10 its top is crossed far faster than this, and the rate is set by the escape of what leaves.", "reaction_energy_with_the_by_product_adsorbed_eV": {"r²SCAN+rVV10": 2.47, "rev-vdW-DF2": 2.2, "optB88-vdW": 2.27, "HSE06-D3(BJ)": 2.46, "ωB97M-V": 2.61, "spread": "0.41 eV (17%)"}, "reaction_energy_with_the_by_product_in_the_gas_eV": {"r²SCAN+rVV10": 3.58, "rev-vdW-DF2": 3.15, "optB88-vdW": 3.58, "HSE06-D3(BJ)": 3.49, "ωB97M-V": 3.85, "spread": "0.70 eV (20%)"}, "vibrations": "calculated", "log10_rate_per_molecule_per_second": {"r²SCAN+rVV10": [-22.4, -14.4, -9.1], "rev-vdW-DF2": [-17.3, -10.3, -5.6], "optB88-vdW": [-22.5, -14.5, -9.1], "HSE06-D3(BJ)": [-21.4, -13.6, -8.4], "ωB97M-V": [-25.6, -17.1, -11.3], "spread": [8.3, 6.8, 5.7]}, "notes_on_the_results": {"doubts": ["Its saddle is very loose, or another motion's.", "The layer is crowded, in that its weakest molecule gains 0.3 eV less than a lone one in r²SCAN+rVV10. Any one molecule's loss can relieve that, so a fast loss may only thin the layer."]}}}}, "precursor_on_a_full_layer": {"TiN(100)": {"cell": "1.78 nm², with 300 atoms in the slab and its layer, 2×2 k-points and a cutoff of 540 eV", "not_searched": ["The clean face's reaction Ru(EtCp)₂ → Ru(EtCp)* + EtCp* wasn't searched here.", "The clean face's reaction Ru(EtCp)₂ → C₁₄H₁₇Ru* + H*, by C–H scission, with the H going to the face's N wasn't searched here."], "whole_molecule": {"held_by": "no bond or hydrogen bond, going by distances", "shortest_distances_Å": {"its H to an inhibitor's H": 2.11}, "height_of_its_Ru_above_the_undisturbed_layer's_highest_heavy_atom_Å": 4.0, "bader_charge_of_the_bound_molecule_e": 0.01, "binding_energy_eV": {"r²SCAN+rVV10": -0.71, "rev-vdW-DF2": -0.63, "optB88-vdW": -0.91, "spread": "0.28 eV (39%)"}, "vibrations": "estimated", "desorption": {"log10_prefactor_per_second_at_250_C": 18.2, "log10_rate_constant_per_second": {"r²SCAN+rVV10": [11.1, 12.5, "at once"], "rev-vdW-DF2": [12.1, "at once", "at once"], "optB88-vdW": [8.7, 10.6, 11.8], "spread": [3.4, null, null]}}}}, "Si₃N₄": {"cell": "1.16 nm², with 160 atoms in the slab and its layer, 1×1 k-points and a cutoff of 540 eV", "whole_molecule": {"held_by": "no bond or hydrogen bond, going by distances", "shortest_distances_Å": {"its Ru to an inhibitor's H": 3.05}, "height_of_its_Ru_above_the_undisturbed_layer's_highest_heavy_atom_Å": 2.6, "bader_charge_of_the_bound_molecule_e": 0.02, "binding_energy_eV": {"r²SCAN+rVV10": -0.7, "rev-vdW-DF2": -0.64, "optB88-vdW": -0.92, "HSE06-D3(BJ)": -0.75, "spread": "0.28 eV (40%)"}, "vibrations": "estimated", "desorption": {"log10_prefactor_per_second_at_250_C": 18.2, "log10_rate_constant_per_second": {"r²SCAN+rVV10": [11.2, 12.6, "at once"], "rev-vdW-DF2": [12.0, "at once", "at once"], "optB88-vdW": [8.6, 10.4, 11.7], "HSE06-D3(BJ)": [10.6, 12.1, 13.1], "spread": [3.4, null, null]}}}}}, "precursor_on_a_layer_with_one_molecule_missing": {"TiN(100)": {"cell": "1.78 nm², with 286 atoms in the slab and its layer, 2×2 k-points and a cutoff of 540 eV", "not_searched": ["The clean face's reaction Ru(EtCp)₂ → Ru(EtCp)* + EtCp* wasn't searched here.", "The clean face's reaction Ru(EtCp)₂ → C₁₄H₁₇Ru* + H*, by C–H scission, with the H going to the face's N wasn't searched here."], "whole_molecule": {"held_by": "no bond or hydrogen bond, going by distances", "shortest_distances_Å": {"its H to an inhibitor's H": 2.28}, "height_of_its_Ru_above_the_undisturbed_layer's_highest_heavy_atom_Å": 3.9, "bader_charge_of_the_bound_molecule_e": 0.01, "binding_energy_eV": {"r²SCAN+rVV10": -0.66, "rev-vdW-DF2": -0.59, "optB88-vdW": -0.84, "spread": "0.25 eV (38%)"}, "vibrations": "estimated", "desorption": {"log10_prefactor_per_second_at_250_C": 18.2, "log10_rate_constant_per_second": {"r²SCAN+rVV10": [11.7, 13.0, "at once"], "rev-vdW-DF2": [12.5, "at once", "at once"], "optB88-vdW": [9.5, 11.2, 12.3], "spread": [3.0, null, null]}}}}, "Si₃N₄": {"cell": "1.16 nm², with 149 atoms in the slab and its layer, 1×1 k-points and a cutoff of 540 eV", "whole_molecule": {"held_by": "no bond or hydrogen bond, going by distances", "shortest_distances_Å": {"its H to an inhibitor's H": 2.08}, "height_of_its_Ru_above_the_undisturbed_layer's_highest_heavy_atom_Å": 0.9, "bader_charge_of_the_bound_molecule_e": 0.02, "binding_energy_eV": {"r²SCAN+rVV10": -0.84, "rev-vdW-DF2": -0.71, "optB88-vdW": -1.05, "HSE06-D3(BJ)": -0.84, "ωB97M-V": -1.0, "spread": "0.34 eV (40%)"}, "vibrations": "estimated", "desorption": {"log10_prefactor_per_second_at_250_C": 18.2, "log10_rate_constant_per_second": {"r²SCAN+rVV10": [9.5, 11.2, 12.3], "rev-vdW-DF2": [11.1, 12.5, "at once"], "optB88-vdW": [7.0, 9.2, 10.6], "HSE06-D3(BJ)": [9.6, 11.3, 12.4], "ωB97M-V": [7.6, 9.7, 11.0], "spread": [4.1, 3.3, null]}}}}}, "comparison": {"about": "These are calculated steps on ideal slabs, and no forecast of whether or where a film grows, even where the methods agree. A rule that we built on such steps called 22 of 50 published cases of selective deposition rightly (44%), where always saying “no selectivity” gets 25. What follows comes from the same states as the rates above. The precursor's uptake is how often an empty site gains it for at least a second. Where the bound molecule stays that long, every collision is assumed to count, less any that a calculated saddle before that state turns back. Otherwise it's the collisions times the chance of its likeliest reaction that leaves its central atom there. It has a range where a product can fall back or carry that atom off, or where the whole molecule, if it ignored its neighbours, would fill most sites but leaves within a second, as the further step that uses that state up takes a second or no time. Where r²SCAN+rVV10 has a by-product leave within that second, its calculated exit is the further step, and gives no range. By our own criterion the inhibitor stays where a lone molecule takes the layer's form within 100 s at 100 Pa, and then can't return to the gas within a second. A form that loses an H to a metal, or an acidic one to a bare metallic nitride's N or a metal's adsorbed O (whose hop to the metal is assumed), stays instead unless it's over 0.2 eV uphill in free energy, with that H adsorbed or gone as H₂ at 0.1 Pa, and always where we lack the H's energy. The layer is then taken to be complete, unless heat removes one of its molecules, or takes one over the top of a scission on a metal (other than a β hydrogen's), within a second, which may only thin it, and the precursor then has no rate. Nor has it where a form that wouldn't last crosses such a top, or loses one of two fragments other than H, sooner than it returns to the gas. Otherwise, where no form stays the surface is taken to be clean, though a few molecules may still break there, and where only another form does, whose layer wasn't calculated, the precursor has no rate. A layer is full by our own cut-off on what a further molecule gains, and a missing molecule's site is as it was before the inhibitor came. Further bonds, cross-links and reactions of a molecule's leftover ligands are left out, and only a few sorts of loss were searched. A form that has given off a by-product is assumed not to return, though on a hydroxylated oxide it might, by taking a neighbouring OH's proton.", "the_inhibitor's_fate": {"TiN(100)": {"note": "These leave out a possible way of decomposing, which wasn't searched.", "r²SCAN+rVV10": ["stays", "stays", "stays"], "rev-vdW-DF2": ["stays", "stays", "stays but may not fill its layer"], "optB88-vdW": ["stays", "stays", "stays"]}, "Si₃N₄": {"r²SCAN+rVV10": ["stays", "stays", "stays"], "rev-vdW-DF2": ["stays", "stays", "stays"], "optB88-vdW": ["stays", "stays", "stays"], "HSE06-D3(BJ)": ["stays", "stays", "stays"], "ωB97M-V": ["stays", "stays", "stays"]}}, "log10_of_the_precursor's_uptake_on_TiN(100)_over_that_on_Si₃N₄": {"without the inhibitor": {"r²SCAN+rVV10": ["16.6 to 21.8", "13.5 to 17.7", "11.4 to 15.0"], "rev-vdW-DF2": ["14.8 to 18.7", "12.1 to 15.2", "10.2 to 12.9"], "optB88-vdW": ["14.2 to 17.1", "11.6 to 13.9", "9.8 to 11.8"], "spread": [4.7, 3.8, 3.2]}}, "at_250_C": {"the inhibitor": "By r²SCAN+rVV10, on TiN(100) the inhibitor stays, and on Si₃N₄ it stays. On TiN(100) the layer may decompose far sooner than calculated, by a scission that wasn't searched. On TiN(100) no rate is given for the layer's loss by H₂. On Si₃N₄ no rate is given for the layer's loss by H₂.", "without the inhibitor": "By r²SCAN+rVV10, on TiN(100) the precursor is taken up by reacting (Ru(EtCp)₂ → C₁₄H₁₇Ru* + H*, by C–H scission, on the face's metal atoms), at about 10^-3 s⁻¹, or at about 10^1 s⁻¹ if the product of another path (Ru(EtCp)₂ → C₁₄H₁₇Ru* + H*, by C–H scission, with the H going to the face's N), which can fall back, is used up at once. On TiN(100) that holds only if the H that it loses doesn't return. On Si₃N₄ the precursor is taken up by reacting (N–H* + Ru(EtCp)₂ → N–Ru(EtCp)* + EtCpH), at under 10^-10 s⁻¹. On Si₃N₄ part of that reaction's way has no calculated top, so the rate may be too high. On Si₃N₄ that reaction may have an easier way than the one that is given, so the rate may be too low. Its calculated uptake is at least tenfold faster on TiN(100) by all 3 methods."}}, "run_times": {"about": "Measured hours of all the calculations that this pair draws on, most of which other records share. A card is a GPU.", "programs": ["dft", "dft", "PET-MAD-S 1.6.0", "dft-python", "simple-dftd3 1.7"], "r²SCAN+rVV10": {"core_hours": 1755.01, "card_hours": 0.33}, "rev-vdW-DF2": {"core_hours": 189.31}, "optB88-vdW": {"core_hours": 176.23}, "HSE06-D3(BJ)": {"core_hours": 58.95, "card_hours": 0.04}, "ωB97M-V": {"core_hours": 151.11, "card_hours": 0.07}, "searches, and other runs": {"core_hours": 781.74, "card_hours": 0.26}}}